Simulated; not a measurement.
{"material": "Fe(110) on ZnGa₂O₄(001) (spinel structure)", "family": "metal films on oxides and halides", "design": {"metal": "Fe(110)", "substrate": "ZnGa2O4(001)"}, "interface": "Fe(110) on ZnGa₂O₄(001) (spinel structure)", "metal_structure": "bcc", "model": "A clean film on a clean face, at 0 K. It is strained to a common cell with at least six of its atoms to a layer, and never to a smaller one or a multiple of that, even where the two lattices match, so it usually meets the face at many different sites. The work of adhesion is the work to part them, or twice the metal's surface energy if that is less. The contact angle follows from it by the Young–Dupré equation.", "method": "r²SCAN+rVV10 with PAW at 450 eV, in the DFT code. The learned potential PET-MAD searched for the face's reconstruction and the film's placing, and DFT relaxed the lowest that it found, with the ceramic's lower half held and the film's outer layers rigid. There is no dipole correction. Each material's crystal and surface energy, and an insulator's band edges, were calculated once beforehand, and aren't among this design's timed runs.", "check_against_measurements": {"summary": "The work of adhesion was compared with published wetting, mostly read at second hand (Harding 1970, Ogino 1973, Li 1992, Gladkikh 2015, and others). Nearly all is of liquid drops, whose works were divided by 0.78, the median ratio of the liquids' measured tensions to the calculated surface energies. On 46 pairs, changes were 0.73 J/m² off, against 0.84 for predicting none, but changes of substrate alone were no better than predicting none, and Fe, Co and Ni on silica came out about 1 J/m² too low. So the least change is supported only for a change of metal. A single contact angle, fitted to all pairs, does better, at 0.60. Pairs that reacted in the laboratory were left out, though some are allowed here, such as Ti on MgO. The angle was not scored, and the height and the barrier are unchecked. Three pairs that were found later, on Y₂O₃ and BaTiO₃, were missed by 0.4 to 0.6 J/m², and leave those figures nearly as they are. Only 16 of the listed crystals were compared, so the rest are unchecked, as are films of Sb, Bi and compounds.", "properties": {"work of adhesion": {"bar": "missed, with an error in a change of 0.73 J/m² where at most 0.45 was allowed, and 73% of signs right where 80% were needed", "least_change_taken_as_resolved": "0.8 J/m²"}}, "failed": {"a work of adhesion's change between two substrates": "an error in a change of 0.68 J/m², against a bar of 0.45 and 0.60 for predicting no change"}}, "warnings": ["This face is polar, so half of its outermost plane was moved to the slab's other side. A real one may be compensated otherwise.", "A barrier below about 1 eV may be no barrier at all, since r²SCAN's Fermi level stops near its own conduction edge, which lies up to 0.8 eV below HSE06's.", "PET-MAD has no spin and distorts iron films, so this placing is little better than random. A defect left in the film can lower the work by about 0.25 J/m².", "The pair was screened for reactions by a potential with no spin, which can miss this metal's."], "work_of_adhesion_J_per_m2": 1.73, "work_to_part_J_per_m2": 1.73, "work_to_part_before_sides_relax_J_per_m2": 2.77, "work_to_part_by_PET_MAD_J_per_m2": 1.54, "given_back_as_sides_relax_J_per_m2": {"film": 0.39, "ceramic": 0.65}, "contact_angle_degrees": 113, "metal_surface_energy_J_per_m2": 2.84, "ceramic_surface_energy_mean_of_both_faces_J_per_m2": 1.59, "first_layer_above_highest_ceramic_atom_angstrom": 1.61, "first_layer_to_nearest_ceramic_atom": {"Fe–Zn": {"least_angstrom": 2.36, "mean_angstrom": 3.37, "film_atoms": 12, "film_atoms_near_the_least": 3, "near_means_within_angstrom": 0.35}, "Fe–O": {"least_angstrom": 2.06, "mean_angstrom": 2.57, "film_atoms": 12, "film_atoms_near_the_least": 6, "near_means_within_angstrom": 0.35}, "Fe–Ga": {"least_angstrom": 2.59, "mean_angstrom": 2.99, "film_atoms": 12, "film_atoms_near_the_least": 8, "near_means_within_angstrom": 0.35}}, "in_the_top_angstrom_of_a_cell_of_the_bare_face": "1 Zn, 8 O and 4 Ga", "area_angstrom2": 69.0, "film_principal_strains": [0.0288, -0.0301], "angle_as_laid_between_film_shortest_in_plane_bond_and_face_shortest_repeat_degrees": 33.7, "k_mesh": [3, 3, 1], "electron_barrier_with_HSE06_edges_eV": 0.86, "ceramic_HSE06_gap_on_its_mesh_eV": 4.47, "barrier_range_over_the_middle_atoms_eV": 0.61, "barrier_definition": "The bulk's HSE06 conduction edge, lined up on the electrostatic potential at the slab's middle atoms, less the slab's r²SCAN+rVV10 Fermi level. The range is the span of those atoms' line-ups. That span is between single sites of a thin, relaxed slab, and isn't the mean's error. In 173 test designs the innermost atoms alone moved the mean by at most about 0.25 eV.", "bulk_HSE06_and_r2SCAN_edges_seconds_on_16_CPUs": 36, "structure_relaxed_by_PET_MAD": {"cell_angstrom": [[5.874, 5.874, 0.0], [-5.874, 5.874, 0.0], [0.0, 0.0, 25.576]], "elements": ["Zn", "O", "O", "O", "O", "Ga", "Ga", "Ga", "Ga", "O", "O", "O", "O", "Zn", "Zn", "O", "O", "O", "O", "Ga", "Ga", "Ga", "Ga", "O", "O", "O", "O", "Zn", "Zn", "O", "O", "O", "O", "Ga", "Ga", "Ga", "Ga", "O", "O", "O", "O", "Zn", "Zn", "O", "O", "O", "O", "Ga", "Ga", "Ga", "Ga", "O", "O", "O", "O", "Zn", "Fe", "Fe", "Fe", "Fe", "Fe", "Fe", "Fe", "Fe", "Fe", "Fe", "Fe", "Fe", "Fe", "Fe", "Fe", "Fe", "Fe", "Fe", "Fe", "Fe", "Fe", "Fe", "Fe", "Fe", "Fe", "Fe", "Fe", "Fe", "Fe", "Fe", "Fe", "Fe", "Fe", "Fe", "Fe", "Fe", "Fe", "Fe", "Fe", "Fe", "Fe", "Fe", "Fe", "Fe", "Fe", "Fe", "Fe", "Fe"], "positions_angstrom": [[2.903, 7.26, 5.5], [-0.075, 11.529, 5.812], [0.06, 5.662, 5.837], [0.049, 8.982, 5.816], [-0.064, 3.116, 5.792], [-1.425, 10.181, 5.978], [-1.386, 4.456, 6.042], [1.412, 4.307, 5.982], [1.374, 10.328, 6.044], [2.925, 5.505, 5.52], [-2.939, 5.584, 6.001], [2.936, 3.104, 6.032], [-2.947, 3.091, 5.965], [-0.017, 7.323, 6.826], [-0.024, 1.449, 6.78], [1.624, 4.416, 7.949], [-4.261, 4.379, 7.982], [4.241, 4.427, 7.955], [-1.622, 4.367, 7.987], [-2.932, 8.774, 7.93], [2.927, 8.798, 8.084], [-2.933, 5.865, 7.937], [2.926, 5.813, 8.22], [-1.61, 7.318, 8.068], [4.234, 7.297, 8.084], [-4.289, 7.318, 7.998], [1.628, 7.296, 8.074], [-0.0, 10.279, 9.057], [-0.0, 4.405, 9.057], [-2.93, 8.677, 10.0], [2.907, 8.64, 10.049], [-2.952, 6.018, 9.959], [2.921, 5.994, 10.131], [1.412, 1.455, 9.947], [1.457, 7.334, 10.124], [-1.469, 7.333, 10.008], [4.378, 7.334, 10.157], [0.009, 8.674, 10.227], [-0.063, 2.796, 10.172], [0.009, 6.016, 10.201], [-0.074, 0.096, 10.256], [2.98, 4.371, 11.236], [-2.948, 4.435, 11.103], [-1.29, 7.336, 12.059], [-1.353, 1.488, 12.199], [1.294, 1.487, 11.883], [1.329, 7.304, 12.183], [0.004, 5.834, 12.179], [5.902, 5.875, 12.247], [0.101, 8.803, 12.188], [-0.057, 2.966, 12.154], [1.299, 4.399, 12.297], [1.38, 10.256, 12.313], [-1.306, 10.243, 12.514], [-1.353, 4.424, 12.242], [-3.005, 7.828, 12.766], [3.523, 5.291, 14.425], [6.305, 8.329, 14.593], [4.057, 7.707, 14.206], [1.453, 7.293, 14.208], [7.007, 10.628, 14.301], [4.408, 10.32, 14.239], [1.798, 9.916, 14.283], [-0.683, 9.481, 14.459], [4.798, 12.877, 14.295], [2.457, 12.129, 14.588], [5.911, 5.926, 14.69], [8.725, 8.755, 14.859], [4.009, 4.129, 16.348], [7.049, 7.014, 16.324], [4.362, 6.575, 16.211], [2.013, 5.971, 16.115], [7.255, 9.535, 16.304], [4.837, 8.966, 16.148], [2.515, 8.36, 16.056], [0.102, 7.891, 16.124], [5.46, 11.347, 16.103], [3.09, 10.71, 16.175], [0.651, 10.267, 16.24], [3.649, 13.136, 16.29], [3.501, 5.475, 18.057], [6.438, 8.412, 18.057], [3.991, 7.922, 18.057], [1.544, 7.433, 18.057], [6.928, 10.859, 18.057], [4.48, 10.37, 18.057], [2.033, 9.88, 18.057], [-0.414, 9.39, 18.057], [4.97, 12.817, 18.057], [2.522, 12.327, 18.057], [5.949, 5.964, 18.057], [8.886, 8.901, 18.057], [4.48, 4.496, 20.076], [7.417, 7.433, 20.076], [4.97, 6.943, 20.076], [2.522, 6.454, 20.076], [7.907, 9.88, 20.076], [5.459, 9.39, 20.076], [3.012, 8.901, 20.076], [0.565, 8.412, 20.076], [5.949, 11.838, 20.076], [3.501, 11.348, 20.076], [1.054, 10.859, 20.076], [3.991, 13.796, 20.076]]}, "structure_relaxed_by_DFT": {"cell_angstrom": [[5.874, 5.874, 0.0], [-5.874, 5.874, 0.0], [0.0, 0.0, 25.576]], "elements": ["Zn", "O", "O", "O", "O", "Ga", "Ga", "Ga", "Ga", "O", "O", "O", "O", "Zn", "Zn", "O", "O", "O", "O", "Ga", "Ga", "Ga", "Ga", "O", "O", "O", "O", "Zn", "Zn", "O", "O", "O", "O", "Ga", "Ga", "Ga", "Ga", "O", "O", "O", "O", "Zn", "Zn", "O", "O", "O", "O", "Ga", "Ga", "Ga", "Ga", "O", "O", "O", "O", "Zn", "Fe", "Fe", "Fe", "Fe", "Fe", "Fe", "Fe", "Fe", "Fe", "Fe", "Fe", "Fe", "Fe", "Fe", "Fe", "Fe", "Fe", "Fe", "Fe", "Fe", "Fe", "Fe", "Fe", "Fe", "Fe", "Fe", "Fe", "Fe", "Fe", "Fe", "Fe", "Fe", "Fe", "Fe", "Fe", "Fe", "Fe", "Fe", "Fe", "Fe", "Fe", "Fe", "Fe", "Fe", "Fe", "Fe", "Fe", "Fe"], "positions_angstrom": [[2.903, 7.26, 5.5], [-0.075, 11.529, 5.812], [0.06, 5.662, 5.837], [0.049, 8.982, 5.816], [-0.064, 3.116, 5.792], [-1.425, 10.181, 5.978], [-1.386, 4.456, 6.042], [1.412, 4.307, 5.982], [1.374, 10.328, 6.044], [2.925, 5.505, 5.52], [-2.939, 5.584, 6.001], [2.936, 3.104, 6.032], [-2.947, 3.091, 5.965], [-0.017, 7.323, 6.826], [-0.024, 1.449, 6.78], [1.624, 4.416, 7.949], [-4.261, 4.379, 7.982], [4.241, 4.427, 7.955], [-1.622, 4.367, 7.987], [-2.932, 8.774, 7.93], [2.927, 8.798, 8.084], [-2.933, 5.865, 7.937], [2.926, 5.813, 8.22], [-1.61, 7.318, 8.068], [4.234, 7.297, 8.084], [-4.289, 7.318, 7.998], [1.628, 7.296, 8.074], [0.0, 10.279, 9.057], [0.0, 4.405, 9.057], [-2.953, 8.675, 9.944], [2.92, 8.641, 10.043], [-2.958, 6.0, 9.944], [2.922, 6.003, 10.116], [1.423, 1.448, 9.965], [1.458, 7.341, 10.161], [-1.467, 7.334, 9.991], [4.391, 7.332, 10.169], [0.02, 8.684, 10.2], [-0.046, 2.796, 10.17], [0.022, 6.005, 10.181], [-0.052, 0.111, 10.237], [2.924, 4.341, 11.178], [-2.958, 4.423, 11.112], [-1.338, 7.344, 11.911], [-1.34, 1.5, 12.176], [1.331, 1.491, 11.913], [1.293, 7.317, 12.181], [-0.05, 5.847, 12.165], [5.912, 5.886, 12.269], [-0.018, 8.824, 12.184], [-0.0, 2.969, 12.155], [1.289, 4.427, 12.303], [1.346, 10.238, 12.311], [-1.374, 10.297, 12.409], [-1.36, 4.392, 12.277], [-2.931, 7.441, 12.916], [3.559, 5.031, 14.218], [6.437, 8.023, 14.686], [4.053, 7.554, 14.174], [1.429, 7.182, 14.232], [6.931, 10.48, 14.416], [4.421, 10.112, 14.33], [1.863, 9.7, 14.24], [-0.531, 9.094, 14.725], [4.851, 12.553, 14.669], [2.384, 12.008, 14.841], [5.861, 5.64, 14.849], [8.818, 8.629, 14.952], [4.376, 4.21, 16.646], [7.314, 7.122, 16.718], [4.834, 6.685, 16.616], [2.456, 6.139, 16.413], [7.769, 9.62, 16.687], [5.345, 9.098, 16.559], [2.934, 8.569, 16.401], [0.542, 8.048, 16.576], [5.906, 11.5, 16.56], [3.466, 10.974, 16.624], [1.014, 10.483, 16.654], [3.951, 13.438, 16.716], [3.419, 5.151, 18.651], [6.356, 8.088, 18.651], [3.909, 7.599, 18.651], [1.461, 7.109, 18.651], [6.846, 10.536, 18.651], [4.398, 10.046, 18.651], [1.951, 9.557, 18.651], [-0.496, 9.067, 18.651], [4.888, 12.493, 18.651], [2.44, 12.004, 18.651], [5.867, 5.641, 18.651], [8.803, 8.578, 18.651], [4.398, 4.172, 20.67], [7.335, 7.109, 20.67], [4.888, 6.62, 20.67], [2.44, 6.13, 20.67], [7.824, 9.557, 20.67], [5.377, 9.067, 20.67], [2.93, 8.578, 20.67], [0.482, 8.088, 20.67], [5.866, 11.514, 20.67], [3.419, 11.025, 20.67], [0.972, 10.536, 20.67], [3.909, 13.472, 20.67]]}, "notes_on_the_results": {"warnings": ["The ceramic's top, from which the height is taken, is at its highest Zn, and 0.31 Å above the bare face's. Of the atoms in its outer 1 Å, 1 of 1 Zn has risen by 0.31 Å, 2 of 4 Ga have risen by 0.12 to 0.14 Å and 2 of 8 O have sunk by 0.23 to 0.68 Å. The rest have kept their heights within 0.1 Å."]}, "run_times": ["search of a film's placings with PET-MAD (104 atoms): 128 s on 16 vCPUs (AMD EPYC).", "r²SCAN+rVV10 relaxation of a slab (104 atoms): 856 s on 60 vCPUs (Intel Xeon).", "r²SCAN+rVV10 relaxation of a slab, 4 runs (48 to 56 atoms): 51 to 431 s each on 16 vCPUs (AMD EPYC, Intel Xeon).", "r²SCAN+rVV10 levels of a slab (104 atoms): 83 s on 60 vCPUs (Intel Xeon)."]}